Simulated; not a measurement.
{"formula": "RbSrRuO3", "space_group": "C2/m", "property": "magnetic ground state among collinear orders", "method": {"name": "r²SCAN", "program": "dft", "known_error": "On insulators without a U in our tests, it told rightly whether a magnet has a net moment or is an antiferromagnet in 124 of 135, missed measured ordered moments by 0.4 μB on average, and gave an order to 9 of 22 that really have none. Its competing phases and elements may have used any of our builds. Put on one zero, their energies agreed within 0.13 meV per atom in nine of ten, but about one magnetic run in fifty ended in another state."}, "notes": ["The moments are spins alone, and a site's is that within a sphere whose radius is about 0.4 of its atom's shortest bond. That holds only a third to three quarters of a 4d or 5d ion's spin.", "A label such as O2 counts that element's sites, in the structure's order."], "caution": "Some of these results are doubtful; see the notes after them.", "structure": {"cell": {"a": 13.657, "b": 3.88, "c": 8.086, "beta": 105.87}, "sites": [["Rb", "4i", 0.1456, 0, 0.065], ["Sr", "4i", 0.1562, 0, 0.5792], ["Ru", "4i", 0.4946, 0, 0.7147], ["O", "4i", 0.0058, 0, 0.2893], ["O", "4i", 0.3449, 0, 0.6336], ["O", "4i", 0.3585, 0, 0.2217]], "relaxed_in": "r²SCAN", "starting_structure": "a calculated one from the Alexandria database"}, "values": {"magnetic_order": "antiferromagnetic", "kind_of_order_is_decided_in_this_method": true, "net_moment_μB_per_formula_unit": 0.0, "site_moments_μB": {"Ru": [1.49, -1.49], "O2": [0.16, -0.16], "O3": [0.2, -0.2]}, "list_of_orders": [{"order": "the ground state's order (spins opposed in all of the Ru–Ru pairs at 3.22 Å, all at 3.97 Å and none at 4.56 Å)", "energy_meV_per_magnetic_atom": -70}, {"order": "spins opposed in none of the Ru–Ru pairs at 3.22 Å, all at 3.97 Å and all at 4.56 Å", "energy_meV_per_magnetic_atom": -38}, {"order": "spins opposed in none of the Ru–Ru pairs at 3.22 Å, all at 3.97 Å and none at 4.56 Å", "energy_meV_per_magnetic_atom": -34}, {"order": "parallel spins", "energy_meV_per_magnetic_atom": 0}]}, "ground_state": {"method": "r²SCAN", "program": "dft", "energy_above_hull_meV_per_atom": 11}, "notes_on_the_results": {"notes": ["By their coarse meshes of k-points, the list's energies can be several meV off.", "The crystal's relaxation moved far from the starting structure.", "Spins are opposed in all of the Ru–Ru pairs at 3.52 Å and in all at 3.88 Å. The spins form (1 1 −1) layers 1.5 to 1.9 Å apart, two up and two down. The pairs that O bridges at over 140° are Ru–O–Ru at 3.88 Å (178°), all opposed.", "This is the lowest state found from 21 collinear starts. The list's distances and energies, per Ru, are from rougher runs with fewer k-points, on one structure from earlier in the search, far from the final one. With the two compared states relaxed and with the full k-points, this state lies 138 meV per Ru below parallel spins. The list leaves out further states, from +3.7 up. In the list, the states at −34 and 0 are metals.", "Without a U, the gap in r²SCAN of a compound with moments on an open d shell can be several times too narrow.", "The ground state leaves out spin–orbit coupling, which is strong on Ru, and can change or remove the moments, and with them the order and any gap."]}}